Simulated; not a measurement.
{"material": "amorphous Ho₀.₉Zr₀.₁O₁.₅₅ on 4H-SiC", "family": "amorphous insulators on GaN and silicon carbide", "design": {"channel": "4H-SiC", "host": "Ho", "guest": "Zr", "share": 0.1, "nitrogen": 0}, "what": "one periodic stack of amorphous Ho₀.₉Zr₀.₁O₁.₅₅ and 4H-SiC(0001), with two interfaces", "formula": "Ho32Zr4C120H24O68Si120", "method": "Quenched from the melt with the learned potential PET-MAD, and partly relaxed in r²SCAN (our DFT code) with the channel's inner planes held. The barriers use this stack's line-up, HSE06 edges for the channel, and dielectric-dependent PBE0 edges for the vibrating glass. The channel is two mirrored halves, whose backs are capped with hydrogen and face each other across a gap.", "check_against_measurements": {"summary": "Barriers for holes were compared with 18 photoemission values from three groups, mostly of simple oxides on GaN. A change of insulator within one group's values was 0.63 eV off, against 1.03 eV for predicting no change, but among the metal oxides alone it was hardly better than predicting no change. Barriers for electrons failed the same check (1.6 eV off, no better than no change), and oxynitrides, the interface's own dipole and the other properties are unchecked.", "properties": {"barrier for holes": {"bar": "missed, with an error in a change of 0.63 eV, where 0.5 was allowed and predicting no change gives 1.03", "least_change_taken_as_resolved": "0.65 eV"}}, "failed": {"barrier for electrons": "an error in a change of 1.63 eV, against a bar of 0.50 and 1.60 for predicting no change"}}, "known_limit": "Against 12 measured cases on GaN and SiC, ten of this method's conduction edges were within about 0.8 eV, as often high as low. MgO's was about 3 eV too low, and that of an oxide of Al and Ti 1.5 eV too high. So a change in the barrier for electrons between insulators was no better than predicting none. Where our DFT code holds a lanthanide's 4f shell in the core, it uses pslibrary's PAW files with an added f projector. That projector was set by agreement with VASP, so a repeat in VASP isn't wholly independent.", "caveats": ["The learned potential treated Ho as Y. DFT has Ho with its 4f shell in the core, so the edges leave out any 4f levels.", "By our own rule, a cell is partly crystallised if its cations' strongest Bragg peak is over half a perfect crystal's. Glassy ones have 0.15 to 0.4 of it, and some lie between.", "The hybrid's gaps of these glasses can miss those of real films by about 2 eV either way. Silica's is 9.9 eV against a measured 8.9 (Afanas'ev and Stesmans, 2000), and MgO's barriers on GaN are 2.3 eV for holes and 0.1 for electrons, against a measured 1.2 and 2.8 (Supardan and colleagues, 2019)."], "quench_ps": 13.8, "partly_crystallised": false, "strongest_bragg_peak_of_the_cations": 0.434, "barriers_ev": {"electrons": -0.009, "holes": 2.592}, "r2scan_gap_at_one_k_point_ev": 2.56, "largest_force_left_ev_angstrom": 0.131, "structure_from_learned_potential": {"lattice_angstrom": [[9.228, 5.328, 0.0], [-9.228, 5.328, 0.0], [0.0, 0.0, 44.939]], "sites_fractional": [["Si", 0.0034, 0.5037, 0.6083], ["Si", 0.1664, 0.8325, 0.6076], ["Si", 0.0038, 0.0007, 0.6086], ["Si", 0.1661, 0.3336, 0.6118], ["Si", 0.3348, 0.6689, 0.6116], ["Si", 0.3373, 0.1694, 0.611], ["Si", 0.5062, 0.5059, 0.6112], ["Si", 0.6699, 0.8381, 0.611], ["Si", 0.5016, 0.0015, 0.6114], ["Si", 0.6722, 0.3394, 0.6104], ["Si", 0.8356, 0.6713, 0.6104], ["Si", 0.8356, 0.1685, 0.611], ["C", 0.1708, 0.6682, 0.5951], ["C", 0.3356, 0.0022, 0.5964], ["C", 0.1708, 0.1699, 0.5965], ["C", 0.3351, 0.5017, 0.5978], ["C", 0.5009, 0.8348, 0.597], ["C", 0.5032, 0.3367, 0.597], ["C", 0.6689, 0.6712, 0.5963], ["C", 0.8363, 0.003, 0.5963], ["C", 0.6686, 0.169, 0.5971], ["C", 0.8362, 0.5041, 0.5958], ["C", 0.0013, 0.8343, 0.5948], ["C", 0.0012, 0.3343, 0.5963], ["Si", 0.1678, 0.6667, 0.5534], ["Si", 0.3341, 0.0008, 0.554], ["Si", 0.1677, 0.1677, 0.5542], ["Si", 0.3336, 0.5005, 0.5547], ["Si", 0.4998, 0.8333, 0.5545], ["Si", 0.5004, 0.3339, 0.5544], ["Si", 0.6667, 0.6675, 0.5542], ["Si", 0.8335, 0.0004, 0.5541], ["Si", 0.667, 0.1669, 0.5544], ["Si", 0.8334, 0.5005, 0.5538], ["Si", 0.9997, 0.8332, 0.5533], ["Si", 0.0001, 0.333, 0.5541], ["C", 0.1667, 0.5, 0.5399], ["C", 0.3333, 0.8333, 0.5399], ["C", 0.1667, 1.0, 0.5399], ["C", 0.3333, 0.3333, 0.5399], ["C", 0.5, 0.6667, 0.5399], ["C", 0.5, 0.1667, 0.5399], ["C", 0.6667, 0.5, 0.5399], ["C", 0.8333, 0.8333, 0.5399], ["C", 0.6667, 1.0, 0.5399], ["C", 0.8333, 0.3333, 0.5399], ["C", 0.0, 0.6667, 0.5399], ["C", 0.0, 0.1667, 0.5399], ["Si", 0.1667, 0.5, 0.4978], ["Si", 0.3333, 0.8333, 0.4978], ["Si", 0.1667, 1.0, 0.4978], ["Si", 0.3333, 0.3333, 0.4978], ["Si", 0.5, 0.6667, 0.4978], ["Si", 0.5, 0.1667, 0.4978], ["Si", 0.6667, 0.5, 0.4978], ["Si", 0.8333, 0.8333, 0.4978], ["Si", 0.6667, 1.0, 0.4978], ["Si", 0.8333, 0.3333, 0.4978], ["Si", 0.0, 0.6667, 0.4978], ["Si", 0.0, 0.1667, 0.4978], ["C", 0.1667, 0.6667, 0.4837], ["C", 0.3333, 0.0, 0.4837], ["C", 0.1667, 0.1667, 0.4837], ["C", 0.3333, 0.5, 0.4837], ["C", 0.5, 0.8333, 0.4837], ["C", 0.5, 0.3333, 0.4837], ["C", 0.6667, 0.6667, 0.4837], ["C", 0.8333, 0.0, 0.4837], ["C", 0.6667, 0.1667, 0.4837], ["C", 0.8333, 0.5, 0.4837], ["C", 0.0, 0.8333, 0.4837], ["C", 0.0, 0.3333, 0.4837], ["Si", 0.1667, 0.6667, 0.4417], ["Si", 0.3333, 0.0, 0.4417], ["Si", 0.1667, 0.1667, 0.4417], ["Si", 0.3333, 0.5, 0.4417], ["Si", 0.5, 0.8333, 0.4417], ["Si", 0.5, 0.3333, 0.4417], ["Si", 0.6667, 0.6667, 0.4417], ["Si", 0.8333, 0.0, 0.4417], ["Si", 0.6667, 0.1667, 0.4417], ["Si", 0.8333, 0.5, 0.4417], ["Si", 0.0, 0.8333, 0.4417], ["Si", 0.0, 0.3333, 0.4417], ["C", 1.0, 0.5, 0.4278], ["C", 0.1667, 0.8333, 0.4278], ["C", 0.0, 0.0, 0.4278], ["C", 0.1667, 0.3333, 0.4278], ["C", 0.3333, 0.6667, 0.4278], ["C", 0.3333, 0.1667, 0.4278], ["C", 0.5, 0.5, 0.4278], ["C", 0.6667, 0.8333, 0.4278], ["C", 0.5, 1.0, 0.4278], ["C", 0.6667, 0.3333, 0.4278], ["C", 0.8333, 0.6667, 0.4278], ["C", 0.8333, 0.1667, 0.4278], ["Si", 1.0, 0.5, 0.3857], ["Si", 0.1667, 0.8333, 0.3857], ["Si", 0.0, 0.0, 0.3857], ["Si", 0.1667, 0.3333, 0.3857], ["Si", 0.3333, 0.6667, 0.3857], ["Si", 0.3333, 0.1667, 0.3857], ["Si", 0.5, 0.5, 0.3857], ["Si", 0.6667, 0.8333, 0.3857], ["Si", 0.5, 1.0, 0.3857], ["Si", 0.6667, 0.3333, 0.3857], ["Si", 0.8333, 0.6667, 0.3857], ["Si", 0.8333, 0.1667, 0.3857], ["C", 0.1667, 0.6667, 0.3717], ["C", 0.3333, 0.0, 0.3717], ["C", 0.1667, 0.1667, 0.3717], ["C", 0.3333, 0.5, 0.3717], ["C", 0.5, 0.8333, 0.3717], ["C", 0.5, 0.3333, 0.3717], ["C", 0.6667, 0.6667, 0.3717], ["C", 0.8333, 0.0, 0.3717], ["C", 0.6667, 0.1667, 0.3717], ["C", 0.8333, 0.5, 0.3717], ["C", 0.0, 0.8333, 0.3717], ["C", 0.0, 0.3333, 0.3717], ["H", 0.1667, 0.6667, 0.3479], ["H", 0.3333, 0.0, 0.3479], ["H", 0.1667, 0.1667, 0.3479], ["H", 0.3333, 0.5, 0.3479], ["H", 0.5, 0.8333, 0.3479], ["H", 0.5, 0.3333, 0.3479], ["H", 0.6667, 0.6667, 0.3479], ["H", 0.8333, 0.0, 0.3479], ["H", 0.6667, 0.1667, 0.3479], ["H", 0.8333, 0.5, 0.3479], ["H", 0.0, 0.8333, 0.3479], ["H", 0.0, 0.3333, 0.3479], ["Si", 0.9985, 0.5004, 0.001], ["Si", 0.1662, 0.8327, 0.0002], ["Si", 0.0012, 0.0025, 0.0005], ["Si", 0.1626, 0.3366, 0.0022], ["Si", 0.3357, 0.6716, 0.0007], ["Si", 0.3286, 0.1715, 0.9991], ["Si", 0.497, 0.5044, 0.9981], ["Si", 0.6696, 0.8388, 0.999], ["Si", 0.4971, 0.0063, 0.999], ["Si", 0.6643, 0.3356, 0.9971], ["Si", 0.8326, 0.6706, 0.9976], ["Si", 0.8344, 0.1733, 0.0004], ["C", 0.1667, 0.6675, 0.0143], ["C", 0.3304, 0.0035, 0.0132], ["C", 0.1651, 0.1691, 0.0147], ["C", 0.3336, 0.5041, 0.0142], ["C", 0.5023, 0.84, 0.0132], ["C", 0.4991, 0.3368, 0.0122], ["C", 0.6661, 0.6698, 0.0126], ["C", 0.8342, 0.0044, 0.0136], ["C", 0.665, 0.1709, 0.013], ["C", 0.8304, 0.502, 0.0123], ["C", 0.9993, 0.8337, 0.0135], ["C", 0.9969, 0.3363, 0.0157], ["Si", 0.1666, 0.6666, 0.0562], ["Si", 0.3329, 0.0008, 0.0557], ["Si", 0.1666, 0.1667, 0.0563], ["Si", 0.3341, 0.501, 0.0561], ["Si", 0.5008, 0.8347, 0.0557], ["Si", 0.5002, 0.3341, 0.0551], ["Si", 0.6666, 0.6671, 0.0552], ["Si", 0.8333, 0.0006, 0.0558], ["Si", 0.6662, 0.1677, 0.0555], ["Si", 0.832, 0.5001, 0.0553], ["Si", 0.9996, 0.833, 0.0558], ["Si", 0.9992, 0.3338, 0.0568], ["C", 0.1667, 0.5, 0.0699], ["C", 0.3333, 0.8333, 0.0699], ["C", 0.1667, 1.0, 0.0699], ["C", 0.3333, 0.3333, 0.0699], ["C", 0.5, 0.6667, 0.0699], ["C", 0.5, 0.1667, 0.0699], ["C", 0.6667, 0.5, 0.0699], ["C", 0.8333, 0.8333, 0.0699], ["C", 0.6667, 1.0, 0.0699], ["C", 0.8333, 0.3333, 0.0699], ["C", 0.0, 0.6667, 0.0699], ["C", 0.0, 0.1667, 0.0699], ["Si", 0.1667, 0.5, 0.1121], ["Si", 0.3333, 0.8333, 0.1121], ["Si", 0.1667, 1.0, 0.1121], ["Si", 0.3333, 0.3333, 0.1121], ["Si", 0.5, 0.6667, 0.1121], ["Si", 0.5, 0.1667, 0.1121], ["Si", 0.6667, 0.5, 0.1121], ["Si", 0.8333, 0.8333, 0.1121], ["Si", 0.6667, 1.0, 0.1121], ["Si", 0.8333, 0.3333, 0.1121], ["Si", 0.0, 0.6667, 0.1121], ["Si", 0.0, 0.1667, 0.1121], ["C", 0.1667, 0.6667, 0.1261], ["C", 0.3333, 0.0, 0.1261], ["C", 0.1667, 0.1667, 0.1261], ["C", 0.3333, 0.5, 0.1261], ["C", 0.5, 0.8333, 0.1261], ["C", 0.5, 0.3333, 0.1261], ["C", 0.6667, 0.6667, 0.1261], ["C", 0.8333, 0.0, 0.1261], ["C", 0.6667, 0.1667, 0.1261], ["C", 0.8333, 0.5, 0.1261], ["C", 0.0, 0.8333, 0.1261], ["C", 0.0, 0.3333, 0.1261], ["Si", 0.1667, 0.6667, 0.1681], ["Si", 0.3333, 0.0, 0.1681], ["Si", 0.1667, 0.1667, 0.1681], ["Si", 0.3333, 0.5, 0.1681], ["Si", 0.5, 0.8333, 0.1681], ["Si", 0.5, 0.3333, 0.1681], ["Si", 0.6667, 0.6667, 0.1681], ["Si", 0.8333, 0.0, 0.1681], ["Si", 0.6667, 0.1667, 0.1681], ["Si", 0.8333, 0.5, 0.1681], ["Si", 0.0, 0.8333, 0.1681], ["Si", 0.0, 0.3333, 0.1681], ["C", 1.0, 0.5, 0.182], ["C", 0.1667, 0.8333, 0.182], ["C", 0.0, 0.0, 0.182], ["C", 0.1667, 0.3333, 0.182], ["C", 0.3333, 0.6667, 0.182], ["C", 0.3333, 0.1667, 0.182], ["C", 0.5, 0.5, 0.182], ["C", 0.6667, 0.8333, 0.182], ["C", 0.5, 1.0, 0.182], ["C", 0.6667, 0.3333, 0.182], ["C", 0.8333, 0.6667, 0.182], ["C", 0.8333, 0.1667, 0.182], ["Si", 1.0, 0.5, 0.2241], ["Si", 0.1667, 0.8333, 0.2241], ["Si", 0.0, 0.0, 0.2241], ["Si", 0.1667, 0.3333, 0.2241], ["Si", 0.3333, 0.6667, 0.2241], ["Si", 0.3333, 0.1667, 0.2241], ["Si", 0.5, 0.5, 0.2241], ["Si", 0.6667, 0.8333, 0.2241], ["Si", 0.5, 1.0, 0.2241], ["Si", 0.6667, 0.3333, 0.2241], ["Si", 0.8333, 0.6667, 0.2241], ["Si", 0.8333, 0.1667, 0.2241], ["C", 0.1667, 0.6667, 0.2381], ["C", 0.3333, 0.0, 0.2381], ["C", 0.1667, 0.1667, 0.2381], ["C", 0.3333, 0.5, 0.2381], ["C", 0.5, 0.8333, 0.2381], ["C", 0.5, 0.3333, 0.2381], ["C", 0.6667, 0.6667, 0.2381], ["C", 0.8333, 0.0, 0.2381], ["C", 0.6667, 0.1667, 0.2381], ["C", 0.8333, 0.5, 0.2381], ["C", 0.0, 0.8333, 0.2381], ["C", 0.0, 0.3333, 0.2381], ["H", 0.1667, 0.6667, 0.262], ["H", 0.3333, 0.0, 0.262], ["H", 0.1667, 0.1667, 0.262], ["H", 0.3333, 0.5, 0.262], ["H", 0.5, 0.8333, 0.262], ["H", 0.5, 0.3333, 0.262], ["H", 0.6667, 0.6667, 0.262], ["H", 0.8333, 0.0, 0.262], ["H", 0.6667, 0.1667, 0.262], ["H", 0.8333, 0.5, 0.262], ["H", 0.0, 0.8333, 0.262], ["H", 0.0, 0.3333, 0.262], ["O", 0.3095, 0.9383, 0.8091], ["Ho", 0.1696, 0.9876, 0.674], ["O", 0.4704, 0.3458, 0.7015], ["O", 0.3201, 0.8011, 0.9078], ["Ho", 0.9263, 0.3499, 0.6805], ["O", 0.8549, 0.8539, 0.9051], ["O", 0.7059, 0.8698, 0.7074], ["O", 0.4459, 0.6276, 0.7108], ["O", 0.0311, 0.2417, 0.8023], ["O", 0.479, 0.3648, 0.9085], ["O", 0.4358, 0.5686, 0.8412], ["O", 0.0014, 0.6481, 0.9124], ["O", 0.8371, 0.3685, 0.8796], ["O", 0.5388, 0.7037, 0.9025], ["Ho", 0.2769, 0.55, 0.7458], ["O", 0.7401, 0.1776, 0.8139], ["O", 0.2644, 0.8617, 0.6989], ["O", 0.0651, 0.176, 0.9093], ["Ho", 0.9775, 0.421, 0.8042], ["O", 0.1605, 0.3302, 0.6483], ["O", 0.502, 0.003, 0.648], ["Ho", 0.0334, 0.1255, 0.7466], ["O", 0.5172, 0.5119, 0.6479], ["O", 0.0114, 0.9941, 0.645], ["Ho", 0.8709, 0.0115, 0.6783], ["O", 0.9203, 0.1934, 0.7124], ["Zr", 0.1662, 0.6425, 0.9361], ["O", 0.8324, 0.6767, 0.961], ["O", 0.9582, 0.6179, 0.6972], ["O", 0.6639, 0.3304, 0.9593], ["O", 0.2358, 0.0205, 0.902], ["Ho", 0.4952, 0.3869, 0.7511], ["O", 0.5471, 0.0273, 0.711], ["Ho", 0.7059, 0.141, 0.8649], ["Ho", 0.2813, 0.3744, 0.8069], ["O", 0.7101, 0.5909, 0.7383], ["O", 0.4743, 0.333, 0.8059], ["Zr", 0.1483, 0.6719, 0.676], ["O", 0.4879, 0.0148, 0.9624], ["Ho", 0.3542, 0.9348, 0.7443], ["O", 0.3407, 0.686, 0.9639], ["O", 0.9451, 0.623, 0.8092], ["O", 0.6771, 0.8481, 0.9621], ["Ho", 0.5186, 0.8635, 0.9331], ["Ho", 0.0781, 0.0738, 0.8695], ["O", 0.4924, 0.8636, 0.854], ["Ho", 0.5333, 0.1828, 0.6791], ["Ho", 0.4965, 0.3808, 0.8591], ["O", 0.5135, 0.169, 0.7587], ["Ho", 0.935, 0.609, 0.8651], ["O", 0.2482, 0.3193, 0.7526], ["O", 0.7936, 0.0274, 0.7625], ["O", 0.4893, 0.5081, 0.9616], ["O", 0.0148, 0.5148, 0.6448], ["Ho", 0.3252, 0.6264, 0.8758], ["O", 0.1535, 0.5116, 0.7009], ["O", 0.0508, 0.0182, 0.7084], ["Ho", 0.2993, 0.9111, 0.8645], ["O", 0.9968, 0.9689, 0.7925], ["Zr", 0.0819, 0.8406, 0.8035], ["O", 0.321, 0.1795, 0.9624], ["O", 0.1177, 0.8024, 0.7598], ["Ho", 0.0388, 0.8623, 0.9311], ["Zr", 0.8422, 0.0391, 0.8065], ["O", 0.7098, 0.5895, 0.87], ["O", 0.9999, 0.4963, 0.9641], ["O", 0.9048, 0.4042, 0.7602], ["O", 0.2569, 0.265, 0.8513], ["O", 0.2105, 0.5405, 0.7948], ["Ho", 0.8376, 0.3414, 0.9311], ["O", 0.1509, 0.3367, 0.9671], ["O", 0.8425, 0.1868, 0.964], ["O", 0.6747, 0.8536, 0.6473], ["O", 0.4635, 0.5644, 0.7731], ["O", 0.7371, 0.3326, 0.7042], ["Ho", 0.4449, 0.1553, 0.9287], ["O", 0.8406, 0.1698, 0.648], ["Ho", 0.657, 0.6101, 0.9261], ["Ho", 0.6375, 0.7641, 0.7493], ["O", 0.1929, 0.4962, 0.9129], ["O", 0.5049, 0.1593, 0.8587], ["O", 0.3293, 0.672, 0.6493], ["O", 0.6811, 0.3504, 0.6473], ["O", 0.0019, 0.9967, 0.9642], ["Ho", 0.5176, 0.8385, 0.6816], ["O", 0.8332, 0.6737, 0.6462], ["O", 0.3413, 0.1635, 0.6482], ["O", 0.0708, 0.8685, 0.8499], ["O", 0.8449, 0.0257, 0.8536], ["Ho", 0.7321, 0.182, 0.7401], ["O", 0.4302, 0.7961, 0.7603], ["O", 0.1646, 0.8157, 0.9636], ["O", 0.6694, 0.8285, 0.8089], ["Ho", 0.9189, 0.6038, 0.7447], ["Ho", 0.2675, 0.3433, 0.9308], ["Ho", 0.6782, 0.7794, 0.8607], ["O", 0.168, 0.6657, 0.8536], ["Ho", 0.3417, 0.4421, 0.679], ["O", 0.6892, 0.0873, 0.9128], ["Ho", 0.8695, 0.0399, 0.9328], ["Ho", 0.7136, 0.5326, 0.6811], ["O", 0.157, 0.8199, 0.6441], ["Ho", 0.4286, 0.7383, 0.8086], ["Ho", 0.5106, 0.1538, 0.8074]]}, "structure_after_r2scan": {"lattice_angstrom": [[9.228, 5.328, 0.0], [-9.228, 5.328, 0.0], [0.0, 0.0, 44.939]], "sites_fractional": [["Si", 0.0017, 0.4989, 0.6086], ["Si", 0.1644, 0.8283, 0.6079], ["Si", 0.0032, 0.9976, 0.6086], ["Si", 0.1661, 0.3302, 0.6118], ["Si", 0.3335, 0.6655, 0.6112], ["Si", 0.3356, 0.1649, 0.6111], ["Si", 0.5047, 0.5021, 0.6114], ["Si", 0.6695, 0.8353, 0.6104], ["Si", 0.5004, 0.9971, 0.6112], ["Si", 0.67, 0.3347, 0.6107], ["Si", 0.834, 0.667, 0.6108], ["Si", 0.8354, 0.166, 0.6113], ["C", 0.1689, 0.6646, 0.5953], ["C", 0.3341, 0.9981, 0.5966], ["C", 0.17, 0.1667, 0.5965], ["C", 0.3346, 0.4989, 0.5978], ["C", 0.5001, 0.8316, 0.5968], ["C", 0.5018, 0.3333, 0.5972], ["C", 0.6679, 0.6677, 0.5965], ["C", 0.8363, 0.0009, 0.5963], ["C", 0.6676, 0.1657, 0.5973], ["C", 0.8347, 0.5, 0.5962], ["C", 0.9997, 0.8307, 0.5951], ["C", 0.0009, 0.3312, 0.5964], ["Si", 0.1674, 0.6662, 0.5535], ["Si", 0.3337, 1.0, 0.5541], ["Si", 0.1676, 0.167, 0.5542], ["Si", 0.3336, 0.4999, 0.5547], ["Si", 0.4996, 0.8327, 0.5543], ["Si", 0.5001, 0.3333, 0.5545], ["Si", 0.6667, 0.6668, 0.5543], ["Si", 0.8337, 0.0003, 0.5541], ["Si", 0.6669, 0.1665, 0.5545], ["Si", 0.8332, 0.4999, 0.5541], ["Si", 0.9994, 0.8325, 0.5535], ["Si", 1.0, 0.3324, 0.5542], ["C", 0.1667, 0.5, 0.5399], ["C", 0.3333, 0.8333, 0.5399], ["C", 0.1667, 1.0, 0.5399], ["C", 0.3333, 0.3333, 0.5399], ["C", 0.5, 0.6667, 0.5399], ["C", 0.5, 0.1667, 0.5399], ["C", 0.6667, 0.5, 0.5399], ["C", 0.8333, 0.8333, 0.5399], ["C", 0.6667, 1.0, 0.5399], ["C", 0.8333, 0.3333, 0.5399], ["C", 0.0, 0.6667, 0.5399], ["C", 0.0, 0.1667, 0.5399], ["Si", 0.1667, 0.5, 0.4978], ["Si", 0.3333, 0.8333, 0.4978], ["Si", 0.1667, 1.0, 0.4978], ["Si", 0.3333, 0.3333, 0.4978], ["Si", 0.5, 0.6667, 0.4978], ["Si", 0.5, 0.1667, 0.4978], ["Si", 0.6667, 0.5, 0.4978], ["Si", 0.8333, 0.8333, 0.4978], ["Si", 0.6667, 1.0, 0.4978], ["Si", 0.8333, 0.3333, 0.4978], ["Si", 0.0, 0.6667, 0.4978], ["Si", 0.0, 0.1667, 0.4978], ["C", 0.1667, 0.6667, 0.4837], ["C", 0.3333, 0.0, 0.4837], ["C", 0.1667, 0.1667, 0.4837], ["C", 0.3333, 0.5, 0.4837], ["C", 0.5, 0.8333, 0.4837], ["C", 0.5, 0.3333, 0.4837], ["C", 0.6667, 0.6667, 0.4837], ["C", 0.8333, 0.0, 0.4837], ["C", 0.6667, 0.1667, 0.4837], ["C", 0.8333, 0.5, 0.4837], ["C", 0.0, 0.8333, 0.4837], ["C", 0.0, 0.3333, 0.4837], ["Si", 0.1667, 0.6667, 0.4417], ["Si", 0.3333, 0.0, 0.4417], ["Si", 0.1667, 0.1667, 0.4417], ["Si", 0.3333, 0.5, 0.4417], ["Si", 0.5, 0.8333, 0.4417], ["Si", 0.5, 0.3333, 0.4417], ["Si", 0.6667, 0.6667, 0.4417], ["Si", 0.8333, 0.0, 0.4417], ["Si", 0.6667, 0.1667, 0.4417], ["Si", 0.8333, 0.5, 0.4417], ["Si", 0.0, 0.8333, 0.4417], ["Si", 0.0, 0.3333, 0.4417], ["C", 1.0, 0.5, 0.4278], ["C", 0.1667, 0.8333, 0.4278], ["C", 0.0, 0.0, 0.4278], ["C", 0.1667, 0.3333, 0.4278], ["C", 0.3333, 0.6667, 0.4278], ["C", 0.3333, 0.1667, 0.4278], ["C", 0.5, 0.5, 0.4278], ["C", 0.6667, 0.8333, 0.4278], ["C", 0.5, 1.0, 0.4278], ["C", 0.6667, 0.3333, 0.4278], ["C", 0.8333, 0.6667, 0.4278], ["C", 0.8333, 0.1667, 0.4278], ["Si", 1.0, 0.5, 0.3857], ["Si", 0.1667, 0.8333, 0.3857], ["Si", 0.0, 0.0, 0.3857], ["Si", 0.1667, 0.3333, 0.3857], ["Si", 0.3333, 0.6667, 0.3857], ["Si", 0.3333, 0.1667, 0.3857], ["Si", 0.5, 0.5, 0.3857], ["Si", 0.6667, 0.8333, 0.3857], ["Si", 0.5, 1.0, 0.3857], ["Si", 0.6667, 0.3333, 0.3857], ["Si", 0.8333, 0.6667, 0.3857], ["Si", 0.8333, 0.1667, 0.3857], ["C", 0.1667, 0.6667, 0.3717], ["C", 0.3333, 0.0, 0.3717], ["C", 0.1667, 0.1667, 0.3717], ["C", 0.3333, 0.5, 0.3717], ["C", 0.5, 0.8333, 0.3717], ["C", 0.5, 0.3333, 0.3717], ["C", 0.6667, 0.6667, 0.3717], ["C", 0.8333, 0.0, 0.3717], ["C", 0.6667, 0.1667, 0.3717], ["C", 0.8333, 0.5, 0.3717], ["C", 0.0, 0.8333, 0.3717], ["C", 0.0, 0.3333, 0.3717], ["H", 0.1667, 0.6667, 0.3479], ["H", 0.3333, 0.0, 0.3479], ["H", 0.1667, 0.1667, 0.3479], ["H", 0.3333, 0.5, 0.3479], ["H", 0.5, 0.8333, 0.3479], ["H", 0.5, 0.3333, 0.3479], ["H", 0.6667, 0.6667, 0.3479], ["H", 0.8333, 0.0, 0.3479], ["H", 0.6667, 0.1667, 0.3479], ["H", 0.8333, 0.5, 0.3479], ["H", 0.0, 0.8333, 0.3479], ["H", 0.0, 0.3333, 0.3479], ["Si", 0.9978, 0.4969, 0.0008], ["Si", 0.1649, 0.8288, 0.9997], ["Si", 0.0002, 0.9982, 0.0002], ["Si", 0.1608, 0.3317, 0.0019], ["Si", 0.3341, 0.6675, 0.0005], ["Si", 0.3276, 0.1673, 0.9991], ["Si", 0.4948, 0.4996, 0.998], ["Si", 0.6689, 0.8356, 0.9991], ["Si", 0.4963, 0.002, 0.9985], ["Si", 0.6632, 0.3322, 0.997], ["Si", 0.8297, 0.6657, 0.9975], ["Si", 0.8334, 0.1695, 0.0001], ["C", 0.1656, 0.6644, 0.0141], ["C", 0.3298, 0.9999, 0.0128], ["C", 0.1642, 0.1654, 0.0145], ["C", 0.3318, 0.5001, 0.0139], ["C", 0.501, 0.8364, 0.0129], ["C", 0.4981, 0.3334, 0.012], ["C", 0.6641, 0.6659, 0.0124], ["C", 0.8339, 0.0016, 0.0134], ["C", 0.6639, 0.1672, 0.0126], ["C", 0.8298, 0.4989, 0.0121], ["C", 0.9978, 0.8296, 0.0131], ["C", 0.996, 0.3329, 0.0154], ["Si", 0.1663, 0.666, 0.0561], ["Si", 0.3326, 0.0001, 0.0555], ["Si", 0.1663, 0.166, 0.0562], ["Si", 0.3336, 0.5003, 0.0559], ["Si", 0.5006, 0.8342, 0.0555], ["Si", 0.5, 0.3334, 0.0551], ["Si", 0.6662, 0.6663, 0.0552], ["Si", 0.8334, 0.0004, 0.0557], ["Si", 0.666, 0.167, 0.0553], ["Si", 0.832, 0.4995, 0.0552], ["Si", 0.9993, 0.8322, 0.0556], ["Si", 0.999, 0.3332, 0.0566], ["C", 0.1667, 0.5, 0.0699], ["C", 0.3333, 0.8333, 0.0699], ["C", 0.1667, 1.0, 0.0699], ["C", 0.3333, 0.3333, 0.0699], ["C", 0.5, 0.6667, 0.0699], ["C", 0.5, 0.1667, 0.0699], ["C", 0.6667, 0.5, 0.0699], ["C", 0.8333, 0.8333, 0.0699], ["C", 0.6667, 1.0, 0.0699], ["C", 0.8333, 0.3333, 0.0699], ["C", 0.0, 0.6667, 0.0699], ["C", 0.0, 0.1667, 0.0699], ["Si", 0.1667, 0.5, 0.1121], ["Si", 0.3333, 0.8333, 0.1121], ["Si", 0.1667, 1.0, 0.1121], ["Si", 0.3333, 0.3333, 0.1121], ["Si", 0.5, 0.6667, 0.1121], ["Si", 0.5, 0.1667, 0.1121], ["Si", 0.6667, 0.5, 0.1121], ["Si", 0.8333, 0.8333, 0.1121], ["Si", 0.6667, 1.0, 0.1121], ["Si", 0.8333, 0.3333, 0.1121], ["Si", 0.0, 0.6667, 0.1121], ["Si", 0.0, 0.1667, 0.1121], ["C", 0.1667, 0.6667, 0.1261], ["C", 0.3333, 0.0, 0.1261], ["C", 0.1667, 0.1667, 0.1261], ["C", 0.3333, 0.5, 0.1261], ["C", 0.5, 0.8333, 0.1261], ["C", 0.5, 0.3333, 0.1261], ["C", 0.6667, 0.6667, 0.1261], ["C", 0.8333, 0.0, 0.1261], ["C", 0.6667, 0.1667, 0.1261], ["C", 0.8333, 0.5, 0.1261], ["C", 0.0, 0.8333, 0.1261], ["C", 0.0, 0.3333, 0.1261], ["Si", 0.1667, 0.6667, 0.1681], ["Si", 0.3333, 0.0, 0.1681], ["Si", 0.1667, 0.1667, 0.1681], ["Si", 0.3333, 0.5, 0.1681], ["Si", 0.5, 0.8333, 0.1681], ["Si", 0.5, 0.3333, 0.1681], ["Si", 0.6667, 0.6667, 0.1681], ["Si", 0.8333, 0.0, 0.1681], ["Si", 0.6667, 0.1667, 0.1681], ["Si", 0.8333, 0.5, 0.1681], ["Si", 0.0, 0.8333, 0.1681], ["Si", 0.0, 0.3333, 0.1681], ["C", 1.0, 0.5, 0.182], ["C", 0.1667, 0.8333, 0.182], ["C", 0.0, 0.0, 0.182], ["C", 0.1667, 0.3333, 0.182], ["C", 0.3333, 0.6667, 0.182], ["C", 0.3333, 0.1667, 0.182], ["C", 0.5, 0.5, 0.182], ["C", 0.6667, 0.8333, 0.182], ["C", 0.5, 1.0, 0.182], ["C", 0.6667, 0.3333, 0.182], ["C", 0.8333, 0.6667, 0.182], ["C", 0.8333, 0.1667, 0.182], ["Si", 1.0, 0.5, 0.2241], ["Si", 0.1667, 0.8333, 0.2241], ["Si", 0.0, 0.0, 0.2241], ["Si", 0.1667, 0.3333, 0.2241], ["Si", 0.3333, 0.6667, 0.2241], ["Si", 0.3333, 0.1667, 0.2241], ["Si", 0.5, 0.5, 0.2241], ["Si", 0.6667, 0.8333, 0.2241], ["Si", 0.5, 1.0, 0.2241], ["Si", 0.6667, 0.3333, 0.2241], ["Si", 0.8333, 0.6667, 0.2241], ["Si", 0.8333, 0.1667, 0.2241], ["C", 0.1667, 0.6667, 0.2381], ["C", 0.3333, 0.0, 0.2381], ["C", 0.1667, 0.1667, 0.2381], ["C", 0.3333, 0.5, 0.2381], ["C", 0.5, 0.8333, 0.2381], ["C", 0.5, 0.3333, 0.2381], ["C", 0.6667, 0.6667, 0.2381], ["C", 0.8333, 0.0, 0.2381], ["C", 0.6667, 0.1667, 0.2381], ["C", 0.8333, 0.5, 0.2381], ["C", 0.0, 0.8333, 0.2381], ["C", 0.0, 0.3333, 0.2381], ["H", 0.1667, 0.6667, 0.262], ["H", 0.3333, 0.0, 0.262], ["H", 0.1667, 0.1667, 0.262], ["H", 0.3333, 0.5, 0.262], ["H", 0.5, 0.8333, 0.262], ["H", 0.5, 0.3333, 0.262], ["H", 0.6667, 0.6667, 0.262], ["H", 0.8333, 0.0, 0.262], ["H", 0.6667, 0.1667, 0.262], ["H", 0.8333, 0.5, 0.262], ["H", 0.0, 0.8333, 0.262], ["H", 0.0, 0.3333, 0.262], ["O", 0.2959, 0.924, 0.8099], ["Ho", 0.1662, 0.98, 0.6739], ["O", 0.4636, 0.3253, 0.7014], ["O", 0.3229, 0.7917, 0.9072], ["Ho", 0.9242, 0.3425, 0.6819], ["O", 0.8561, 0.8515, 0.9036], ["O", 0.7033, 0.8503, 0.7051], ["O", 0.445, 0.6112, 0.711], ["O", 0.0226, 0.2129, 0.7978], ["O", 0.4678, 0.3418, 0.9079], ["O", 0.415, 0.5264, 0.8408], ["O", 0.9934, 0.631, 0.9125], ["O", 0.8303, 0.3506, 0.8804], ["O", 0.5378, 0.686, 0.9031], ["Ho", 0.2734, 0.5285, 0.7459], ["O", 0.7367, 0.1574, 0.814], ["O", 0.2525, 0.8492, 0.6995], ["O", 0.0665, 0.1655, 0.9089], ["Ho", 0.9692, 0.393, 0.8028], ["O", 0.164, 0.3257, 0.6482], ["O", 0.4999, 0.9934, 0.6479], ["Ho", 0.0226, 0.1081, 0.7464], ["O", 0.5134, 0.5057, 0.6484], ["O", 0.0116, 0.9904, 0.6451], ["Ho", 0.8681, 0.0041, 0.6775], ["O", 0.9129, 0.177, 0.7128], ["Zr", 0.1665, 0.6348, 0.9354], ["O", 0.8251, 0.6671, 0.9605], ["O", 0.9476, 0.5861, 0.6967], ["O", 0.6632, 0.3284, 0.9591], ["O", 0.2213, 0.9948, 0.9016], ["Ho", 0.4904, 0.3653, 0.7511], ["O", 0.5395, 0.0029, 0.7105], ["Ho", 0.7075, 0.1292, 0.865], ["Ho", 0.2703, 0.3416, 0.8059], ["O", 0.7034, 0.5686, 0.7365], ["O", 0.469, 0.308, 0.8048], ["Zr", 0.1465, 0.661, 0.6755], ["O", 0.487, 0.0058, 0.9616], ["Ho", 0.3473, 0.9085, 0.7445], ["O", 0.339, 0.6795, 0.9637], ["O", 0.9401, 0.5924, 0.8113], ["O", 0.6795, 0.8468, 0.9623], ["Ho", 0.5189, 0.85, 0.9334], ["Ho", 0.0716, 0.049, 0.8708], ["O", 0.4784, 0.8264, 0.852], ["Ho", 0.5292, 0.1667, 0.6791], ["Ho", 0.4859, 0.3578, 0.8583], ["O", 0.504, 0.1395, 0.7588], ["Ho", 0.9296, 0.5873, 0.8649], ["O", 0.2455, 0.2987, 0.7516], ["O", 0.7784, 0.9965, 0.762], ["O", 0.4844, 0.4977, 0.9613], ["O", 0.0121, 0.5033, 0.6451], ["Ho", 0.3264, 0.6118, 0.8755], ["O", 0.1546, 0.5011, 0.7013], ["O", 0.0424, 0.0043, 0.708], ["Ho", 0.2888, 0.8866, 0.8636], ["O", 0.9866, 0.9393, 0.7909], ["Zr", 0.0712, 0.8129, 0.8036], ["O", 0.3184, 0.1718, 0.9621], ["O", 0.1103, 0.7668, 0.7604], ["Ho", 0.0218, 0.8392, 0.9317], ["Zr", 0.8358, 0.0106, 0.806], ["O", 0.7021, 0.5698, 0.8716], ["O", 0.999, 0.4902, 0.9637], ["O", 0.8917, 0.3794, 0.7598], ["O", 0.2488, 0.2268, 0.8487], ["O", 0.2037, 0.5094, 0.7944], ["Ho", 0.8338, 0.3354, 0.9322], ["O", 0.1454, 0.325, 0.9667], ["O", 0.8391, 0.181, 0.9635], ["O", 0.6754, 0.8516, 0.6466], ["O", 0.4619, 0.5427, 0.7728], ["O", 0.7274, 0.3075, 0.7046], ["Ho", 0.4246, 0.1282, 0.9286], ["O", 0.8417, 0.1674, 0.6484], ["Ho", 0.6439, 0.5776, 0.9259], ["Ho", 0.63, 0.7397, 0.7457], ["O", 0.1972, 0.4885, 0.9133], ["O", 0.5025, 0.1371, 0.8583], ["O", 0.3269, 0.6677, 0.649], ["O", 0.6744, 0.3402, 0.6478], ["O", 0.9995, 0.9872, 0.9638], ["Ho", 0.5158, 0.8234, 0.68], ["O", 0.8296, 0.6648, 0.6468], ["O", 0.3386, 0.1558, 0.6484], ["O", 0.0581, 0.8412, 0.85], ["O", 0.8467, 0.0126, 0.8531], ["Ho", 0.7204, 0.1557, 0.7398], ["O", 0.4241, 0.7703, 0.7606], ["O", 0.1623, 0.8097, 0.963], ["O", 0.6723, 0.8004, 0.8118], ["Ho", 0.9108, 0.5783, 0.7436], ["Ho", 0.2633, 0.3317, 0.931], ["Ho", 0.6863, 0.7691, 0.8636], ["O", 0.1611, 0.646, 0.8559], ["Ho", 0.3401, 0.4239, 0.6794], ["O", 0.6877, 0.0619, 0.9115], ["Ho", 0.8707, 0.0348, 0.9331], ["Ho", 0.7081, 0.517, 0.6804], ["O", 0.1526, 0.8121, 0.6445], ["Ho", 0.4354, 0.7, 0.808], ["Ho", 0.5032, 0.1286, 0.8076]]}, "definitions": "The barrier for holes is the channel's valence edge less the insulator's, and that for electrons is the insulator's conduction edge less the channel's. By our own rule, the glass's valence edge passes over one filled level for every 20 anions, which in oxides usually puts it 0.2 to 0.7 eV under the highest, and with nitrogen can put it further. Its conduction edge passes over up to as many empty levels that are spread over fewer than ten atoms.", "run_times": ["r²SCAN and HSE06 on the channel's crystal in our DFT code (8 atoms): 8 s on 16 vCPUs (Intel Xeon).", "melt, quench and vibrations of the glass with PET-MAD, 6 runs (97 atoms): 1,484 to 1,736 s each on 4 vCPUs (AMD EPYC).", "r²SCAN relaxation of the glass in our DFT code, 6 runs (97 atoms): 338 to 643 s each on 16 vCPUs (AMD EPYC, Intel Xeon).", "levels of the glass in our DFT code, once with HSE06 and twice with dielectric-dependent PBE0, 6 runs (97 atoms): 226 to 425 s each on 16 vCPUs (AMD EPYC, Intel Xeon).", "melt and quench of the insulator on the channel with PET-MAD, 10 runs (272 atoms): 671 to 1,407 s each on 16 vCPUs (AMD EPYC, Intel Xeon).", "r²SCAN relaxation of the stack in our DFT code, 10 runs (368 atoms): 283 to 632 s each on 16 vCPUs (AMD EPYC, Intel Xeon)."]}